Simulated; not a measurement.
{"title": "H• breaking the Si–Si dimer bond of (*Si)₂(*SiBr)SiBr, on Si(100)-(2×1), with one Br on each dimer atom", "sort": "a radical's attack on a dimer bond", "process": "chemical etching, by neutral molecules or atoms in a vacuum, with no ions, light or solvent", "equation": "(*Si)₂(*SiBr)SiBr + H(g) → Si49–H81–Si52, with the radical bridging the two atoms whose bond has parted", "notation": "A star marks an atom that is bound to the rest of the solid, a dot a dangling bond, and (g) one molecule or atom in the gas.", "surface": "Si(100)-(2×1), with one Br on each dimer atom.", "molecules": ["H, hydrogen atom"], "series": [{"series": "A radical breaks one of a surface atom's bonds (the surface: Si(100)-(2×1), with one Br on each dimer atom; the site: 1; the bond: to *SiBr (a dimer bond); the atom's end groups: Br; the atom's bonds to the solid: 3; the atom that the radical attacks: the reacting one)", "what_changes": "the etchant", "here": "H"}, {"series": "A radical breaks one of a surface atom's bonds (the etchant: H; the surface: Si(100)-(2×1), with one Br on each dimer atom; the site: 1; the atom's end groups: Br; the atom's bonds to the solid: 3; the atom that the radical attacks: the reacting one; the kind of bond: one to the solid)", "what_changes": "the bond", "here": "to *SiBr (a dimer bond)"}, {"series": "A radical breaks one of a surface atom's bonds (the etchant: H; the atom's end groups: Br; the atom's bonds to the solid: 3; the atom that the radical attacks: the reacting one; the kind of bond: one to the solid)", "what_changes": "the surface and its site, and where an atom has unlike bonds the one that breaks", "here": "Si(100)-(2×1), with one Br on each dimer atom; site 1; (*Si)₂(*SiBr)SiBr; bond to *SiBr (a dimer bond)"}, {"series": "A radical breaks one of a surface atom's bonds (the etchant: H; the surface: Si(100)-(2×1), with one Br on each dimer atom; the site: 1; the atom's end groups at first: Br; the atom that the radical attacks: the reacting one; the kind of bond: one to the solid; the earlier steps' gas: Br₂)", "what_changes": "the number of earlier steps on that atom, and where an atom has unlike bonds the one that breaks", "here": "0, (*Si)₂(*SiBr)SiBr, bond to *SiBr (a dimer bond)"}, {"series": "A radical breaks one of a surface atom's bonds (the etchant: H; the surface: Si(100)-(2×1), with one X on each dimer atom; the site: 1; the bond: to *SiX (a dimer bond); the atom's end groups: X; the atom's bonds to the solid: 3; the atom that the radical attacks: the reacting one)", "what_changes": "the halogen X", "here": "Br"}], "method": {"slab": "The slab was cut from the bulk crystal, with 7 atomic layers and an H-capped back. The lowest 2 layers and their H are held. For this record DFT relaxed all but the 32 held atoms of the slab's 80 (Si₅₆H₁₆Br₈), in a periodic cell of 10.87 by 10.87 Å at 90° (1.18 nm²) that is 25 Å high.", "dft": "Plane-wave PAW DFT, with a cutoff of 510 eV (around which the plane waves fade out), a 2×2 mesh of k-points shifted from Γ by 0.5 and 0.5 of a step, Gaussian smearing of 0.01 eV and a dipole correction. Each gas is one molecule in a box, at the same cutoff. Structures were converged on r²SCAN+rVV10's own forces, to 0.03 eV/Å unless a doubt says otherwise, by our optimiser, in which a learned potential only chooses the next point. Each energy is then a single point with a search for lower electronic states, magnetic ones included. The values in HSE06-D3(BJ), rev-vdW-DF2, RPBE and ωB97M-V are such single points on r²SCAN+rVV10's structures, and not those methods' own minima or saddles. RPBE has no dispersion term, so can put a state that dispersion binds, as it does a large adsorbed molecule, far too high.", "search": "Paths were searched with the potential PET-MAD (PET-MAD-S 1.6, learned from r²SCAN without spin), with D3(BJ) added. From 1 choice of reacting atoms it relaxed 80 poses with the bonds half made, tried to climb from 7 of them to saddles, and drove the bonds from 10 other starts, and found 4 paths, repeats included. 2 of the lowest paths were then tried in DFT. A path, or another reaction altogether, may exist. Beside those counts, a second search from 25 new starts, with another learned potential, offered DFT one further path. Paths that begin after some other reaction were refused. Products with no other broken bond were also sought from every side of the bond. In a further try DFT led the etchant to the bond along 5 open lines, which PET-MAD had helped to choose. On a line, one of the etchant's atoms was held near points 0.2 Å apart while the rest relaxed roughly, and was then let go. Saddles were sought freely from the humps of any line that ended as asked. Of 5 starts, 5 gave the step's new bonds with no other change, and none took the etchant to another atom or bond. On 3 lines of the former, the saddle that was found led elsewhere. DFT then repeated 1 refused start, from this try or the earlier searches, with the same step at any atom that is equivalent by symmetry now counting. That gave no whole path that could be used.", "zero_point_terms": "They are harmonic, from the vibrations of 9 atoms at and around the reacting bonds, with all the others held.", "warnings": "The optimiser's points go through the program's interface for dynamics, which can warn of a trajectory's energy whenever the search jumps to an unrelated structure. A real change of electronic state at a given structure shows against its single point, and is then listed as a doubt."}, "known_errors": ["For five abstractions of H from silanes and germane by H or Br atoms in the gas, whose measured activation energies are 0.03 to 0.22 eV, r²SCAN+rVV10 and HSE06-D3(BJ) gave no barrier, and CCSD(T) on r²SCAN+rVV10's paths was 67% too low, so all missed our mark. The highest step of one atom's removal didn't predict the measured activation energies of eight whole etches of Si and SiO₂, and missed our mark. Three of those, all by halogens or their atoms, had a stage for which no path to a stable product was found, and the other five were off by 0.8 eV on average (about 80%).", "In a random 44 steps with a whole barrier, a harder search from another seed moved that by a mean 0.04 eV (3%), and lowered no highest saddle by over 0.05 eV, but in two it found only a barrier 0.3 or 0.5 eV (5 or 48%) higher. Of eight with a partial or stray path, it lowered one by 1.05 eV (75% of those barriers' mean). Of 11 with no barrier, it gave a saddle in one. ", "Energies are electronic ones, extrapolated to no smearing, with no zero-point, thermal or entropy terms and no spin–orbit coupling. They hold for this slab and coverage, and the slab's size wasn't varied for this case.", "So the lack of a path doesn't show that this step is hard."], "doubts": ["Semilocal DFT spreads an unpaired electron too widely, which usually lowers a radical's barriers, and can remove them.", "Some of these results are doubtful; see the notes after them."], "reacting_bonds": {"mechanism_searched": "The radical binds to the reacting Si atom, and the bond parts. An attack on the bond's other atom is another step.", "where_the_product's_search_began": "directly", "bonds_to_form": ["Si49–H81"], "bonds_to_break": ["Si49–Si52"]}, "values": [{"quantity": "barrier", "definition": "No path was found.", "eV": null}, {"quantity": "adsorption energy", "definition": "The energy of the adsorbed complex less that of the reactants apart. It's negative where the gas binds, before it reacts. Only places near the reacting sites were searched.", "eV": {"r²SCAN+rVV10": -0.09, "HSE06-D3(BJ)": -0.03, "rev-vdW-DF2": -0.08, "RPBE": 0.09}, "agreement": "The slab's 3 methods with dispersion agree on the sign, and span 0.06 eV. RPBE, without dispersion, has the opposite sign to r²SCAN+rVV10.", "zero_point_term_to_add_eV": {"r²SCAN+rVV10": 0.03}}, {"quantity": "reaction energy", "definition": "The energy of the surface after the step less that of the reactants apart. It's negative where the step releases energy.", "eV": {"r²SCAN+rVV10": -0.89, "HSE06-D3(BJ)": -0.69, "rev-vdW-DF2": -1.06, "RPBE": -0.71}, "agreement": "The slab's 3 methods with dispersion agree on the sign, and span 0.37 eV, or 42% of r²SCAN+rVV10's value. RPBE, without dispersion, has the same sign as r²SCAN+rVV10.", "zero_point_term_to_add_eV": {"r²SCAN+rVV10": 0.17}}, {"quantity": "reaction energy to the lowest product found", "definition": "The step's energy, to the lowest product found, which DFT reached at the end of one of the further try's lines. No path to that product is given. This case's series take this value. Its route or site: directly. In it Si49 is bonded to H81, Br73, Si48 and Si41; Si52 is bonded to Br76, Si43 and Si44; H81 is bonded to Si49. Unlike in the equation, its radical doesn't bridge the parted bond.", "eV": {"r²SCAN+rVV10": -1.24, "HSE06-D3(BJ)": -1.18, "rev-vdW-DF2": -1.31, "RPBE": -0.93}, "agreement": "The slab's 3 methods with dispersion agree on the sign, and span 0.13 eV, or 10% of r²SCAN+rVV10's value. RPBE, without dispersion, has the same sign as r²SCAN+rVV10."}], "states": {"about": "All of these are r²SCAN+rVV10's, unless a key names another method. An atom's number is its place in the cell, and a bonded neighbour is any atom within about 1.3 times the sum of the covalent radii, which at a saddle can be a mere contact. Energies count from the surface before the step, with any arriving gas far away. Stiff vibrations are the harmonic ones above 1300 cm⁻¹, of the atoms around the reacting bonds alone. Bader's charges are left out where their basins were doubtful, and on a slab with covalent bonds between like atoms, where their signs can mislead. Löwdin's are on another scale, and are too positive by the electrons that their orbitals miss, as their mean shows. Atoms' moments are Hirshfeld's. A slab's gap and edges are those of the whole thin slab at its k-points, surface states and underside included, so they aren't the material's own. Those points omit Γ, so they can overstate even the slab's gap, and serve only to compare states. The dipole is the whole cell's, and is positive where its positive end is on top.", "in_order": [{"state": "the surface before the step", "is": "a minimum", "lengths_Å": {"Si49–Si52": 2.42}, "bonded_neighbours_Å": {"Si49": "Br73 2.22, Si48 2.35, Si41 2.35, Si52 2.42", "Si52": "Br76 2.22, Si43 2.35, Si44 2.35, Si49 2.42"}, "loewdin_charges_e": {"Si49": 0.29, "Si52": 0.29, "mean of all atoms": 0.04}, "gap_eV": {"r²SCAN+rVV10": 1.48, "HSE06-D3(BJ)": 1.93}, "band_edges_from_the_vacuum_eV": {"r²SCAN+rVV10": {"highest_filled": -5.95, "lowest_empty": -4.47}, "HSE06-D3(BJ)": {"highest_filled": -6.26, "lowest_empty": -4.34}}, "dipole_e_Å": -0.51}, {"state": "the arriving gas", "is": "an atom of H", "bonded_neighbours_Å": {"H81": "none"}, "loewdin_charges_e": {"H81": 0.0, "mean of all atoms": 0.0}, "moments_muB": {"molecule": 1.0, "H81": 1.0}}, {"state": "the adsorbed complex", "is": "a minimum off the path, the lowest that was found with the gas whole, which may lie at another site", "energy_eV": -0.09, "lengths_Å": {"H81–Br73": 3.17, "H81–Br74": 3.17}, "bonded_neighbours_Å": {"Br73": "Si49 2.22", "Br74": "Si50 2.22", "H81": "none"}, "loewdin_charges_e": {"Br73": -0.13, "Br74": -0.13, "H81": -0.03, "mean of all atoms": 0.04}, "moments_muB": {"cell": 1.0, "H81": 0.88}, "gap_eV": {"r²SCAN+rVV10": 1.48, "HSE06-D3(BJ)": 1.93}, "dipole_e_Å": -0.54}, {"state": "the surface after the step", "is": "a minimum", "energy_eV": -0.89, "lengths_Å": {"Si49–H81": 1.65, "Si49–Si52": 3.29}, "stiff_vibrations_per_cm": [1544], "bonded_neighbours_Å": {"Si49": "H81 1.65, Br73 2.20, Si48 2.33, Si41 2.33", "Si52": "H81 1.65, Br76 2.20, Si43 2.33, Si44 2.33", "H81": "Si52 1.65, Si49 1.65"}, "loewdin_charges_e": {"Si49": 0.44, "Si52": 0.45, "H81": -0.11, "mean of all atoms": 0.04}, "moments_muB": {"cell": 0.0}, "gap_eV": {"r²SCAN+rVV10": 0.0, "HSE06-D3(BJ)": 0.11}, "band_edges_from_the_vacuum_eV": {"HSE06-D3(BJ)": {"highest_filled": -4.4, "lowest_empty": -4.29}}, "dipole_e_Å": -0.35, "other_bonds_since_the_reactants": "Si52–H81 formed"}]}, "structures": {"about": "Positions in Å of the reacting groups and the atoms that hold them, with the vacuum along +z. The minima and saddles are r²SCAN+rVV10's. The slab is periodic in its plane, so two bonded atoms may be printed a cell apart.", "the surface before the step": "Si41 4.14 6.73 13.72; Si43 4.01 1.42 13.72; Si44 6.73 4.14 13.72; Si48 1.43 4.01 13.72; Si49 3.22 4.93 14.93; Si52 4.93 3.22 14.93; Br73 2.71 5.45 17.03; Br76 5.45 2.71 17.03", "the surface after the step": "Si41 4.16 6.80 13.70; Si43 4.00 1.35 13.70; Si44 6.80 4.16 13.70; Si48 1.35 4.00 13.70; Si49 2.91 5.24 14.90; Si52 5.24 2.91 14.90; Br73 2.58 5.57 17.05; Br76 5.57 2.58 17.05; H81 4.08 4.08 14.99"}, "notes_on_the_results": {"doubts": ["In the surface after the step the total moment doesn't fit the number of electrons, since levels are partly filled over the k-points. That is no true spin state of one reacting site."]}, "run_times": ["search for the step's paths with the learned potential PET-MAD and D3(BJ), 2 runs (81 atoms): 365 to 484 s each on 16 vCPUs (AMD EPYC).", "starts for a second search with the learned potential PET-MAD and D3(BJ), 2 runs (81 atoms): 125 to 168 s each on 8 vCPUs (AMD EPYC).", "searches for saddles and their ends with a learned potential, and not DFT, 2 runs (81 atoms): 29 to 59 s each on one shared H100.", "single points on a second search's paths with the learned potential PET-MAD and D3(BJ), 2 runs (81 atoms): 17 to 31 s each on 4 vCPUs (AMD EPYC).", "r²SCAN+rVV10 relaxation, with the learned potential PET-MAD choosing the steps, 9 runs (80 to 81 atoms): 24 to 236 s each on 16 vCPUs (AMD EPYC, Intel Xeon).", "r²SCAN+rVV10 single point, with a search for lower electronic states, 9 runs (80 to 81 atoms): 45 to 234 s each on 16 vCPUs (AMD EPYC, Intel Xeon).", "r²SCAN+rVV10 relaxation of a molecule in the DFT code, with the learned potential PET-MAD choosing the steps (1 atoms): 36 s on 8 vCPUs (AMD EPYC).", "r²SCAN+rVV10 single point of a molecule in the DFT code, with a search for lower electronic states (1 atoms): 39 s on 8 vCPUs (AMD EPYC).", "r²SCAN+rVV10 search for saddles and their ends in the DFT code, with the learned potential PET-MAD choosing the steps, 4 runs (81 atoms): 2,295 to 7,877 s each on 16 vCPUs (AMD EPYC, Intel Xeon).", "search for the lowest product with the learned potential PET-MAD and D3(BJ), 2 runs (81 atoms): 98 to 198 s each on 16 vCPUs (AMD EPYC).", "rev-vdW-DF2 single point of a molecule in the DFT code, with a search for lower electronic states (1 atoms): 11 s on 8 vCPUs (AMD EPYC).", "RPBE single point of a molecule in the DFT code, with a search for lower electronic states (1 atoms): 8 s on 8 vCPUs (AMD EPYC).", "HSE06-D3(BJ) single point of a molecule in the DFT code, with a search for lower electronic states (1 atoms): 8 s on 8 vCPUs (AMD EPYC).", "rev-vdW-DF2 single point, with a search for lower electronic states, 6 runs (80 to 81 atoms): 31 to 97 s each on 16 vCPUs (AMD EPYC, Intel Xeon).", "RPBE single point, with a search for lower electronic states, 6 runs (80 to 81 atoms): 24 to 106 s each on 16 vCPUs (AMD EPYC, Intel Xeon).", "HSE06-D3(BJ) single point, with a search for lower electronic states, 5 runs (80 to 81 atoms): 12 to 23 s each on one H200.", "r²SCAN+rVV10 force constants by finite differences in the DFT code, 6 runs (80 to 81 atoms): 181 to 844 s each on 16 vCPUs (AMD EPYC, Intel Xeon).", "r²SCAN+rVV10 force constants by finite differences in the DFT code (1 atoms): 29 s on 8 vCPUs (AMD EPYC).", "ωB97M-V single point, with a search for lower electronic states, 2 runs (81 atoms): 29 to 32 s each on one H200.", "search for open lines to the bond with the learned potential PET-MAD and D3(BJ) (81 atoms): 174 s on 16 vCPUs (AMD EPYC).", "r²SCAN+rVV10 search for a direct attack in the DFT code, with the learned potential PET-MAD choosing the steps, 6 runs (81 atoms): 958 to 1,944 s each on 16 vCPUs (AMD EPYC, Intel Xeon).", "search for an intact product with the learned potential PET-MAD and D3(BJ) (81 atoms): 361 s on 16 vCPUs (AMD EPYC).", "HSE06-D3(BJ) single point, with a search for lower electronic states (81 atoms): 549 s on 16 vCPUs (Intel Xeon)."]}